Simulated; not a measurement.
{"formula": "Cu2AsS3", "space_group": "Cc", "property": "orbital make-up of the electronic states", "method": {"name": "r²SCAN, with Löwdin's projections of the states", "program": "our DFT code", "known_error": "In our tests on 61 crystals, our DFT code and VASP agreed within 0.05 eV on a centre and 1 point on a share nine times in ten, but another choice of orbitals often changes a share by 10 to 60% of itself, and typically moves a centre by 0.1 eV, or by 0.3 for an early metal's d and 0.7 for a metal's p."}, "notes": ["Our DFT code projects the states on free atoms' orbitals, made orthogonal by Löwdin's method, and our own script averages over energy, so counts and shares are approximate.", "A shell's centre is the mean energy of the middle 80% of its filled states, over all its element's atoms, and its marks are the means around their 10% and 90% points. Its count includes its share of the bonds, so a formally empty shell has one too.", "Energies are from the Fermi level, and states are counted down to −12 eV, or −17 for As 4s, As 4p and S 3p. A shell may have gaps between its marks, so its centre is a mean and needn't be a level. Weight in a distant band can pull a mark far out, and the centre too.", "Densities of states are of both spins, and are converged to about 5%, except beside narrow peaks and in dips. Those at the Fermi level are averaged over about 0.1 eV, so beside a steep edge they take in its tail.", "The rest of the states lies in shells that aren't named, such as most elements' outer s, or in no orbital, as between the atoms. Most metals' empty p shells aren't projected on, so their neighbours' counts and shares take in part of that weight."], "caution": "The crystal's structure or ground state is in some doubt; see the notes after the results.", "structure": {"cell": {"a": 6.345, "b": 10.715, "c": 7.078, "beta": 111.11}, "sites": [["Cu", "4a", 0, 0.0615, 0], ["Cu", "4a", 0.0329, 0.2639, 0.5199], ["As", "4a", 0.009, 0.3743, 0.9821], ["S", "4a", 0.3748, 0.0526, 0.062], ["S", "4a", 0.3887, 0.3977, 0.1515], ["S", "4a", 0.4158, 0.2735, 0.6726]], "relaxed_in": "r²SCAN", "starting_structure": "a calculated one from the Alexandria database"}, "values": {"filled_shells": {"Cu 3d": {"electrons_per_atom": 9.6, "centre_eV": -2.2, "lower_mark_eV": -4.0, "upper_mark_eV": -0.9}, "As 4s": {"electrons_per_atom": 1.8, "centre_eV": -10.79, "lower_mark_eV": -15.4, "upper_mark_eV": -2.2}, "As 4p": {"electrons_per_atom": 2.7, "centre_eV": null, "lower_mark_eV": null, "upper_mark_eV": -1.1}, "S 3p": {"electrons_per_atom": 4.7, "centre_eV": -3.75, "lower_mark_eV": -6.4, "upper_mark_eV": -0.6}}, "states_at_the_fermi_level_per_eV_per_atom": 0.68, "mean_states_per_eV_per_atom_in_ranges_from_the_fermi_level": {"−1.5 to 0 eV": 0.92, "−0.3 to 0 eV": 0.74, "0 to 0.3 eV": 0.55, "0 to 1.5 eV": 0.11}, "shares_at_the_fermi_level_percent": {"S 3p": 54, "Cu 3d": 34, "As 4p": 5, "As 4s": 4, "the rest": 4}, "states_at_the_fermi_level_per_eV_per_atom_of_its_element": {"Cu 3d": 0.69, "As 4s": 0.15, "As 4p": 0.21, "S 3p": 0.73}}, "ground_state": {"method": "r²SCAN", "program": "our DFT code", "energy_above_hull_meV_per_atom": 90, "magnetic_order": "none"}, "notes_on_the_results": {"notes": ["Part of As 4p lies far down, among the s bands, which pull its lower mark down to −13.0 eV, and can pull its centre too, which comes out at −5.20 eV, so neither is given as a value.", "Within 1.5 eV of the Fermi level the density of states, per eV and atom and averaged over about 0.1 eV, is highest (1.27) at −1.25 eV. It stays above half of that from −2.63 to +0.13 eV, which reaches beyond those 1.5 eV. Within 1.5 eV of the Fermi level it is lowest (0.000) at +1.20 eV.", "The remaining notes are on the crystal's structure and ground state.", "Another structure of this formula, one from Alexandria in space group Cmc2_1, lies 18 meV per atom below the crystal."]}, "run_times": {"this_property": ["Our DFT code, r²SCAN single point with density of states (12 atoms, 294 k-points, 1,690-point k-mesh for the density of states): 66 s on 16 vCPUs (AMD EPYC)."]}}